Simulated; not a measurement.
{"formula": "La2FeAl3", "space_group": "P6_3/mmc", "property": "altermagnetism and spin splitting", "method": {"name": "r²SCAN", "program": "dft", "known_error": "Its classing of a given order agreed with a second analysis for all 137 antiferromagnets in our tests, so it is as sure as the calculated order and structure."}, "notes": ["The remaining notes are on the crystal's structure and ground state.", "r²SCAN puts the magnetic metals Cr, Fe and Co too low in energy beside many of their compounds, so one that has been made can seem unstable, most of all where that element is among its competing phases.", "r²SCAN can give a metal moments that are too large, or that the real one lacks, and can choose the wrong order."], "caution": "The crystal's structure or ground state is in some doubt; see the notes after the results.", "values": {"is_altermagnet": false, "largest_spin_moment_within_a_sphere_μB": 2.85, "best_other_order_less_best_altermagnet_meV_per_magnetic_atom": -28}, "structure": {"cell": {"a": 5.804, "c": 8.891}, "sites": [["La", "4f", "1/3", "2/3", 0.0625], ["Fe", "2a", 0, 0, 0], ["Al", "6h", 0.8402, 0.6804, 0.25]], "relaxed_in": "r²SCAN", "starting_structure": "a calculated one from the Alexandria database"}, "ground_state": {"method": "r²SCAN", "program": "dft", "energy_above_hull_meV_per_atom": 79, "magnetic_order": "antiferromagnetic"}, "notes_on_the_results": {"notes": ["In the calculated order, spins are opposed in all of the Fe–Fe pairs at 4.45 Å and in 2/3 at 5.80 Å. The real crystal's pattern can be another.", "It isn't an altermagnet, since a translation takes one spin's atoms to the other's, which makes the two spins' bands the same at every k-point. Of the orders that were searched, the best altermagnet lies 28 meV per Fe higher. That compares the best order of each sort on the structure and k-points of the search's rougher runs, and so leaves out what each gains by relaxing.", "The remaining notes are on the crystal's structure and ground state.", "A non-collinear magnetic order, of which none was calculated, is likely to be lower."]}}